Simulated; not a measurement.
{"formula": "K3Ta2AsS11", "space_group": "Cc", "property": "the band gap in LAK, TASK, mTASK or HLE17, semilocal stand-ins for a hybrid", "method": {"name": "a meta-GGA made for gaps, starting from the crystal as relaxed in r²SCAN", "program": "VASP 6.6.1", "settings": {"functional": "LAK"}, "run_in": "LAK", "in_general": "Each meta-GGA is self-consistent on the ground state's structure and magnetic order, without spin–orbit coupling. Against measured gaps, our mean signed errors for s–p semiconductors and for insulators over 4.5 eV were: TASK +0.1 and −0.5 eV, mTASK +0.4 and +0.5, LAK −0.2 and −2.4, HLE17 −0.3 and −1.7, and r²SCAN −0.6 and −2.5. All were low for oxides with empty d shells, and TASK averaged −0.7 in oxides and fluorides. VASP gives the levels, and our own scripts find the band edges. Any check in GPAW calls Libxc through a wrapper of our own for LAK and HLE17, and makes some of its PAW files afresh."}, "structure": {"cell": {"a": 14.444, "b": 12.679, "c": 9.607, "beta": 99.81}, "sites": [["K", "4a", 0, 0.0661, 0], ["K", "4a", 0.1236, 0.413, 0.7592], ["K", "4a", 0.2455, 0.0709, 0.6598], ["Ta", "4a", 0.1998, 0.23, 0.2801], ["Ta", "4a", 0.3892, 0.2914, 0.098], ["As", "4a", 0.4626, 0.1496, 0.8344], ["S", "4a", 0.0368, 0.1667, 0.6865], ["S", "4a", 0.0974, 0.3024, 0.0721], ["S", "4a", 0.1176, 0.3488, 0.4263], ["S", "4a", 0.1327, 0.0803, 0.3324], ["S", "4a", 0.2048, 0.2047, 0.0263], ["S", "4a", 0.3028, 0.4562, 0.0386], ["S", "4a", 0.3077, 0.4066, 0.2444], ["S", "4a", 0.3315, 0.2506, 0.4795], ["S", "4a", 0.3668, 0.1666, 0.3103], ["S", "4a", 0.4001, 0.3104, 0.844], ["S", "4a", 0.4066, 0.0993, 0.0324]], "relaxed_in": "r²SCAN", "starting_structure": "a measured one from the Crystallography Open Database"}, "values": {"band_gap_in_LAK_in_eV": 2.32, "excess_of_the_least_direct_gap_over_the_band_gap_in_LAK_in_eV": 0.08}, "notes_on_the_results": {"notes": ["Band gap in LAK, by VASP, on the structure that r²SCAN gave: 2.32 eV, indirect, from the zone-boundary point k = (1, 0, 0) to a point near k = (0.87, 0, −0.58). At their nearest, the two edges' k-points lie 0.28 Å⁻¹ apart. The least direct gap is 2.40 eV, at a point near k = (0.2, 0.8, −0.37). Here k is in the reciprocal axes of the conventional cell.", "Band gap in r²SCAN itself, by our DFT code in the ground state: 2.13 eV, indirect, from the zone-boundary point k = (1, 0, 0) to a point near k = (0.86, 0, −0.58)."]}, "run_times": {"this_calculation": ["VASP, LAK ground state and band-edge search (34 atoms, 12 k-points): 65 min on 16 vCPUs (AMD EPYC)."]}}